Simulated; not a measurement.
{"formula": "CaV5O7", "space_group": "P2_1/m", "property": "altermagnetism and spin splitting", "method": {"name": "r²SCAN+U (U = 1 eV on V)", "program": "dft", "known_error": "Its classing of a given order agreed with a second analysis for all 137 antiferromagnets in our tests, so it is as sure as the calculated order and structure."}, "notes": ["In the calculated order, spins are opposed in all of the V2–V3 pairs at 3.01 Å and in all of the V1–V1 pairs at 3.03 Å. An element's sites are numbered as they come in the structure. The real crystal's pattern can be another.", "The remaining notes are on the crystal's structure and ground state.", "In our tests on oxides, the gap in r²SCAN with a U missed measured ones by 0.5 eV on average, and was about as often too wide as too narrow.", "r²SCAN+U can choose the wrong magnetic order, or give one to a crystal that really has none.", "With a U, an order of the d orbitals can distort a crystal far more than it really does."], "structure": {"cell": {"a": 3.032, "b": 17.737, "c": 5.237, "beta": 106.18}, "sites": [["Ca", "2e", 0.1971, 0.25, 0.4231], ["V", "2a", 0, 0, 0], ["V", "4f", 0.2753, 0.574, 0.5434], ["V", "4f", 0.4494, 0.1504, 0.922], ["O", "2e", 0.5359, 0.25, 0.078], ["O", "4f", 0.0897, 0.1095, 0.1769], ["O", "4f", 0.1888, 0.6724, 0.3358], ["O", "4f", 0.3654, 0.0384, 0.7354]], "relaxed_in": "r²SCAN+U (U = 1 eV on V)", "starting_structure": "a calculated one from the Materials Project"}, "values": {"is_altermagnet": false, "largest_spin_moment_within_a_sphere_μB": 2.09, "best_other_order_less_best_altermagnet_meV_per_magnetic_atom": -7.6}, "ground_state": {"method": "r²SCAN+U", "program": "dft", "energy_above_hull_meV_per_atom": 17, "magnetic_order": "antiferromagnetic"}, "notes_on_the_results": {"notes": ["It isn't an altermagnet, since a translation takes one spin's atoms to the other's, which makes the two spins' bands the same at every k-point. Of the orders that were searched, the best altermagnet lies 7.6 meV per V higher. That compares the best order of each sort on the structure and k-points of the search's rougher runs, and so leaves out what each gains by relaxing.", "The remaining notes are on the crystal's structure and ground state.", "The crystal's relaxation began in space group Cmc2_1 with 26 atoms in the primitive cell, and didn't keep that symmetry."]}}